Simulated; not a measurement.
{"formula": "Na3GaS3", "space_group": "P2_1/c", "property": "lattice thermal conductivity", "of": {"temperature_K": 300}, "method": {"name": "the phonons' Boltzmann equation with three-phonon, four-phonon and isotope scattering, and wave-like tunnelling between branches, on forces from r²SCAN", "program": "The DFT code, phono3py 4.13 and FourPhonon 1.3, with our own scripts for the force constants", "known_error": "In our test of r²SCAN near 300 K on 7 crystals with such strongly damped phonons, it was typically a factor of 1.4 from the measured value, and mostly too low."}, "notes": ["The crystal is taken as perfectly ordered, and any mixing of its elements on one kind of site, as in a solid solution, would usually lower the conductivity, and greatly if their masses differ widely.", "The conductivity is a mean over directions, for the perfect lattice as it is at 0 K, whether or not that survives to this temperature.", "The force constants were fitted to the forces in 70 randomly displaced supercells, with Born charges found by perturbation theory with r²SCAN.", "The strongest bonds set the cubic forces' share, which says little of a loosely held atom.", "The carriers' medians are weighted by the heat that each mode carries, and that of the free path needn't be the product of the other two. These medians follow whichever modes still carry the heat, so more scattering can raise them.", "Branches are counted from the lowest at each wavevector.", "The phonons' mesh has 189 wavevectors, and a listed mode's share of the heat is that of all its equivalent wavevectors together. The modes nearest Γ also stand for the longer waves that the mesh misses, so their shares, and those of the lowest frequencies, depend on the mesh. The four-phonon rates are sampled at random, so the lifetime and share of a mode that is scattered mostly that way can be far off.", "Tunnelling between branches is in the conductivity, and is left out of the shares of the heat and of the medians.", "An element's sites are numbered in the order in which the structure lists them.", "Wavevectors q are in the reciprocal axes of the conventional cell.", "The remaining notes are on the crystal's structure and ground state.", "The gap in r²SCAN is typically 20 to 30% too narrow, by our tests."], "caution": "Some of these results are doubtful; see the notes after them.", "values": {"conductivity_W_per_m_K": 0.74, "conductivity_by_axis_W_per_m_K": {"a": 0.72, "b": 0.77, "c": 0.72}, "isotopically_pure_conductivity_W_per_m_K": 0.74, "conductivity_in_100_nm_grains_W_per_m_K": 0.69, "conductivity_by_axis_within_one_100_nm_grain_W_per_m_K": {"a": 0.67, "b": 0.7, "c": 0.68}, "frequency_below_which_heat_is_carried_in_100_nm_grains_cm-1": {"50%": 37, "90%": 171}, "percent_of_heat_by_the_lowest_three_branches_in_100_nm_grains": 65, "lattice_thermal_diffusivity_mm2_per_s": 0.43, "isochoric_heat_capacity_MJ_per_m3_K": 1.72, "heat_carriers": {"median_free_path_nm": 8.1, "median_speed_km_per_s": 2.2, "median_lifetime_ps": 3.2, "percent_of_heat_capacity_that_carries_half_the_heat": 0.49}, "frequency_below_which_heat_is_carried_cm-1": {"50%": 35, "90%": 157}, "percent_of_heat_by_frequency_cm-1": {"0 to 50": 72, "50 to 100": 12, "100 to 150": 5, "150 to 200": 4, "200 to 250": 1, "250 to 300": 1, "over 300": 5}, "percent_of_heat_by_branch": {"1": 19, "2": 31, "3": 19, "4": 3, "5": 3, "6": 1, "7 to 84": 24}, "modes_that_carry_the_most_heat": [{"branch": 2, "at": "q = (1/7, 1/9, −1/3)", "equivalent_wavevectors": 4, "frequency_cm-1": 25, "speed_km_per_s": 3.2, "lifetime_ps": 9.3, "percent_of_heat": 5.6}, {"branch": 3, "at": "q = (0, 1/9, 0)", "equivalent_wavevectors": 2, "frequency_cm-1": 23, "speed_km_per_s": 4.2, "lifetime_ps": 14, "percent_of_heat": 5.4}, {"branch": 2, "at": "q = (1/7, 1/9, 0)", "equivalent_wavevectors": 4, "frequency_cm-1": 21, "speed_km_per_s": 2.5, "lifetime_ps": 11, "percent_of_heat": 3.7}, {"branch": 3, "at": "q = (1/7, 0, −1/3)", "equivalent_wavevectors": 2, "frequency_cm-1": 37, "speed_km_per_s": 4.1, "lifetime_ps": 5.4, "percent_of_heat": 3.4}, {"branch": 2, "at": "q = (0, 1/9, 1/3)", "equivalent_wavevectors": 4, "frequency_cm-1": 25, "speed_km_per_s": 2.6, "lifetime_ps": 7.3, "percent_of_heat": 2.9}, {"branch": 2, "at": "q = (0, 1/9, 0)", "equivalent_wavevectors": 2, "frequency_cm-1": 13, "speed_km_per_s": 2.4, "lifetime_ps": 22, "percent_of_heat": 2.8}, {"branch": 3, "at": "q = (1/7, 0, 0)", "equivalent_wavevectors": 2, "frequency_cm-1": 32, "speed_km_per_s": 4.0, "lifetime_ps": 5.1, "percent_of_heat": 2.7}, {"branch": 2, "at": "q = (1/7, 0, 0)", "equivalent_wavevectors": 2, "frequency_cm-1": 17, "speed_km_per_s": 2.4, "lifetime_ps": 11, "percent_of_heat": 2.2}], "heat_capacity_weighted_anharmonic_linewidth_percent_of_frequency": 7.6, "cubic_forces_at_classical_thermal_displacements_percent_of_harmonic": 22, "four_phonon_percent_of_heat_carrying_phonons_scattering": 24, "tunnelling_percent_of_conductivity": 46}, "structure": {"cell": {"a": 7.17, "b": 6.903, "c": 14.47, "beta": 118.94}, "sites": [["Na", "4e", 0.0672, 0.0365, 0.29], ["Na", "4e", 0.2722, 0.5044, 0.6104], ["Na", "4e", 0.3076, 0.0043, 0.6012], ["Ga", "4e", 0.332, 0.6416, 0.4168], ["S", "4e", 0.0491, 0.7447, 0.9258], ["S", "4e", 0.3431, 0.7417, 0.2725], ["S", "4e", 0.3538, 0.1969, 0.9302]], "relaxed_in": "r²SCAN", "starting_structure": "a calculated one from the Materials Project"}, "ground_state": {"method": "r²SCAN", "program": "dft", "energy_above_hull_meV_per_atom": 0, "magnetic_order": "none"}, "notes_on_the_results": {"notes": ["The conductivity would be 20% higher without four-phonon scattering, and unchanged in the relaxation-time approximation.", "Our own correction for the longest sound waves, which phono3py's mesh samples poorly, gives 9% of the conductivity.", "The grains' walls are taken to scatter every phonon. The conductivity in grains includes 0.34 W/(m K) of tunnelling, which was calculated again with the walls' scattering added to the modes' widths. The values by axis within one grain include tunnelling.", "Tunnelling isn't calculated again for the mean values without four-phonon scattering and with one isotope of each element, but is held at 0.34 W/(m K).", "By the fitted force constants, the lowest optical mode at Γ is 52 cm⁻¹, with 46% of its kinetic energy on S (26% on S2 and 16% on S3), 33% on Na (23% on Na3) and 20% on Ga; and the lowest mode of the waves that double the cell, at q = (0, 0, 1/2), is 28 cm⁻¹, moving the atoms mostly along b, with 43% of its kinetic energy on S (15% on S3 and 14% on S2), 30% on Ga and 27% on Na (11% on Na3). Under 40 cm⁻¹ the fit can be off by tens of cm⁻¹, and can hide a weak instability. A mode can be low because its atoms are heavy, so these shares needn't show which atom is held most loosely.", "At 300 K its phonons are strongly damped. Heat then also shifts their frequencies, which is left out, and can change the value by a third or more.", "A separate calculation of its harmonic spectrum, by frozen waves, found no imaginary mode at its own wavevectors."]}, "run_times": {"this_property": ["Drawing of randomly displaced supercells: 2 s on 4 vCPUs (Intel Xeon).", "r²SCAN single point, 74 runs: from 11 s (84 atoms, 4 k-points) to 68 s (140 atoms, 8 k-points) on 16 vCPUs (AMD EPYC), summing to 29 min.", "r²SCAN DFPT permittivity and Born charges with their ground state (28 atoms, 18 k-points, further k-points of its own for the field's response): 34 s on 16 vCPUs (AMD EPYC).", "phono3py and FourPhonon, phonon Boltzmann transport with three-phonon scattering and randomly sampled four-phonon processes, after a fit of force constants to given forces (28 atoms, 189 three-phonon q-points): 9.5 min on 16 vCPUs (AMD EPYC).", "Together these used 10 vCPU-hours."]}}